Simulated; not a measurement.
{"material": "amorphous SiO₂/largely crystalline HfO₂ with an oxide layer of 75% P and 25% Dy", "family": "dipole layers between amorphous silica and largely crystalline hafnia", "design": {"dopant": "Dy", "codopant": "P", "share": 75}, "added_cations_1e14_per_cm2": {"Dy": 1.81, "P": 5.44}, "method": "Learned potentials made this structure. NEP89 quenched the two films, and PET-MAD relaxed them, and then, with every mass set to 25 u, melted the middle of the stack at 5000 K, held it at 3200 K for 4.5 ps, cooled it to 1400 K in 9 ps and then to 100 K, and relaxed it. r²SCAN in our DFT code at 500 eV (PAW, Γ point, dipole correction) then relaxed it for up to 12 steps, towards 0.12 eV/Å. Atoms tagged 0 stayed where the potentials put them, and those tagged 2 moved as one body. The undoped stacks' and crystalline oxides' values were calculated beforehand in our DFT code, with the same PAW files. A threshold shift is the vacuum step of a blank, which is the same stack with a layer of HfO₂, less this stack's. The learned potential is poor for open 4f shells, so it melted Y in place of Dy, and only the DFT relaxation tells the two apart. There Dy is trivalent, with its 4f electrons held in the core, so their levels are left out of the gap. In trials with P alone, no chain of bonds joined the silica to the hafnia in 3 of 16 cells. The shift of such a cell is that of two separate faces with the oxide between them, and not of a bonded gate stack.", "check_against_measurements": "This method missed its check: for six elements, differences between mean shifts were 0.32 V off, where 0.25 was allowed and predicting no change gives 0.44. That supports a large change's direction, and not its size. The other quantities are unchecked. Measured with Dy alone, in other stacks: about −0.25 V from a 1 nm cap, of which an unknown share reached the interface (Van Elshocht et al., Journal of Vacuum Science and Technology B 27, 209, 2009). No measured shift was compared for P.", "limits": "There is no silicon channel, gate metal or fixed charge, and the layer was put at the interface by hand. The potentials have no explicit long-range electrostatics. PET-MAD's energies favour large dipoles more than r²SCAN's do, so it probably exaggerates differences between layers. The slab's free faces can set its gap. The melt's height is fixed by an assumed volume for each oxide, which the added thickness mostly repeats.", "note": "This is one small glass. Its step scatters from glass to glass by 0.6 to 1.2 V, depending on the layer, so only the mean of many is a prediction. A state's shares are as our DFT code divides it among the atoms, and another division would give other shares.", "caution": "Some of these results are doubtful; see the notes after them.", "zero_of_the_shifts": "The blank only adds HfO₂ to HfO₂, which should shift nothing, yet its vacuum step lies 0.26 ± 0.05 V from that of the stack with no layer, for an unknown cause. So the zero of these shifts is unsure by about that much, and those from the blank were mostly more negative than the measured ones.", "threshold_shift_of_all_cells_V": {"mean": -0.463, "standard_error": 0.103, "cells": 126, "mean_from_the_stack_with_no_layer": -0.189}, "r2SCAN": {"vacuum_step_hafnia_less_silica_eV": -0.558, "slab_gap_eV": 4.226, "highest_filled_state_shares": {"O": 0.96, "Si": 0.0, "Hf": 0.04, "Dy": 0.0, "P": 0.0}, "lowest_empty_state_shares": {"O": 0.39, "Si": 0.0, "Hf": 0.59, "Dy": 0.0, "P": 0.01}, "threshold_shift_V": -0.904, "largest_force_left_eV_per_angstrom": 0.084, "dopants": {"Dy": {"effective_coordination_number": 5.18, "oxygen_bond_angstrom": 2.28, "share_of_its_oxygens_on_Si": 0.08, "share_of_its_oxygens_on_Hf": 0.67}, "P": {"effective_coordination_number": 3.91, "oxygen_bond_angstrom": 1.536, "share_of_its_oxygens_on_Si": 0.14, "share_of_its_oxygens_on_Hf": 0.59}}, "Si_O_Si_bridges": 46, "oxygens_on_one_Si": 4, "O_O_bonds": 0}, "structure_from_the_learned_potentials": {"cell_angstrom": [10.5, 10.5, 30.0], "elements": "O Si O O O O O O O O O O O Si Si Si O O Si Si O O O O Si Si O Si Si O Si O Si O O O O Si O Si Si O O O Si O O O O O Si O O O O O O O Si O Si O Si O O Si Si Si Si O O O Hf O O Hf Hf O O O O O O O O O O O O Hf O O O Hf O Hf O O O O O O Hf O Hf O O Hf Hf Hf O O Hf O O O Hf Hf O O O O Hf O Hf Hf O Hf O Hf O Hf O O Hf Hf O O O Hf O O O Hf O Dy O P O O O O O P O O O O O P P O P O O P O O Dy O", "tags": "01100111000100001100110111110001100100111000001010010110000111100011001111121122222111212221111211212221112211212222112211212122112221122211121211111111111111111111111111", "positions_angstrom": [[9.02, 7.674, 6.012], [8.942, 8.651, 12.007], [2.245, 4.575, 9.105], [6.569, 7.898, 8.622], [5.704, 0.952, 7.664], [2.986, 6.468, 10.909], [7.586, 5.805, 11.903], [2.478, 1.953, 9.41], [7.184, 9.766, 6.074], [5.627, 4.313, 5.446], [6.888, 3.154, 7.331], [1.129, 3.466, 11.212], [9.786, 10.264, 5.972], [10.114, 6.482, 6.35], [3.222, 9.884, 6.292], [6.782, 3.162, 5.702], [9.217, 7.422, 12.98], [1.968, 4.421, 15.673], [4.653, 4.762, 6.712], [9.652, 3.538, 5.986], [5.642, 5.835, 10.24], [2.658, 5.171, 13.409], [3.261, 10.345, 7.844], [5.59, 2.504, 9.726], [6.128, 5.243, 11.673], [2.011, 6.11, 9.625], [2.499, 10.077, 10.269], [8.714, 5.878, 13.065], [9.175, 4.836, 8.608], [6.327, 1.685, 5.212], [5.993, 0.391, 6.14], [6.883, 10.006, 10.017], [3.435, 10.463, 11.573], [0.166, 2.249, 5.845], [3.303, 5.57, 6.287], [9.946, 4.924, 12.582], [5.41, 5.811, 7.678], [2.508, 6.942, 6.704], [4.834, 9.606, 11.714], [5.428, 2.288, 11.327], [7.734, 8.841, 9.297], [2.224, 7.022, 8.297], [3.272, 8.268, 6.212], [9.987, 6.098, 7.942], [8.67, 9.215, 6.502], [1.891, 0.118, 5.671], [8.71, 8.223, 10.456], [4.352, 3.371, 7.548], [6.463, 1.193, 11.916], [10.084, 5.055, 5.54], [0.534, 0.724, 6.374], [9.486, 4.159, 10.028], [1.067, 7.062, 5.993], [3.966, 1.513, 11.622], [6.045, 3.65, 11.941], [8.748, 9.251, 8.124], [8.274, 3.358, 5.131], [9.363, 3.619, 7.57], [5.638, 2.512, 8.137], [3.578, 3.96, 11.19], [6.409, 10.131, 11.569], [4.94, 5.842, 12.612], [0.037, 4.663, 11.122], [4.597, 10.316, 5.572], [0.81, 0.624, 8.004], [6.348, 6.304, 8.877], [2.389, 3.354, 10.183], [3.522, 5.395, 12.002], [2.168, 0.381, 8.894], [7.698, 5.417, 8.872], [7.555, 9.39, 12.46], [0.605, 6.061, 10.457], [3.816, 7.805, 19.553], [5.518, 1.397, 19.191], [7.625, 0.93, 20.876], [1.998, 0.822, 24.437], [8.99, 9.898, 20.705], [5.458, 9.057, 19.145], [3.748, 7.221, 24.868], [3.747, 10.028, 24.809], [7.246, 10.03, 24.817], [7.249, 1.971, 24.867], [3.748, 4.778, 24.814], [1.974, 1.522, 18.601], [6.016, 6.522, 19.979], [2.279, 3.988, 18.973], [8.988, 4.825, 22.861], [0.465, 5.996, 19.996], [8.997, 7.546, 23.053], [8.997, 0.824, 24.439], [5.496, 10.073, 22.855], [7.142, 3.589, 21.193], [8.162, 1.116, 16.368], [1.791, 10.331, 17.421], [3.824, 8.959, 21.248], [1.998, 6.073, 24.441], [6.914, 4.207, 16.857], [7.19, 8.844, 21.148], [8.987, 10.074, 22.855], [3.417, 6.176, 20.651], [7.246, 4.781, 24.822], [5.497, 4.825, 22.86], [5.499, 0.823, 24.44], [2.258, 1.658, 15.877], [5.554, 4.802, 20.764], [3.576, 0.904, 20.764], [3.748, 1.969, 24.867], [0.249, 3.409, 23.341], [1.498, 3.269, 17.277], [1.745, 10.385, 20.783], [1.996, 4.82, 22.859], [5.131, 4.118, 18.916], [3.75, 8.658, 23.338], [1.999, 2.294, 23.049], [5.498, 7.546, 23.055], [1.995, 10.069, 22.854], [7.156, 7.88, 18.992], [8.983, 2.586, 20.605], [0.246, 10.028, 24.806], [0.249, 7.221, 24.867], [10.428, 0.922, 20.591], [2.236, 9.254, 19.076], [0.248, 8.658, 23.337], [0.309, 8.952, 21.221], [7.248, 3.414, 23.344], [5.612, 10.432, 20.686], [7.249, 7.222, 24.869], [3.749, 3.41, 23.341], [3.772, 3.602, 21.161], [3.76, 2.407, 19.417], [0.25, 1.969, 24.866], [8.997, 6.075, 24.444], [5.5, 2.296, 23.055], [8.675, 1.919, 18.595], [5.287, 5.459, 17.305], [5.499, 6.074, 24.445], [8.998, 2.298, 23.053], [0.247, 4.779, 24.812], [4.973, 1.648, 15.323], [1.931, 4.828, 20.774], [3.923, 6.759, 17.874], [1.998, 7.543, 23.051], [0.317, 3.466, 21.248], [7.248, 8.663, 23.341], [6.73, 6.879, 17.231], [8.544, 5.645, 16.456], [4.336, 5.206, 15.423], [9.338, 1.399, 17.273], [10.368, 9.545, 12.119], [10.21, 2.567, 16.738], [1.432, 8.706, 16.279], [1.171, 8.268, 13.814], [2.486, 6.822, 15.231], [9.893, 5.476, 19.042], [10.304, 0.232, 17.481], [9.012, 4.364, 19.583], [8.942, 6.609, 18.625], [3.784, 0.126, 16.929], [0.402, 0.142, 14.366], [0.889, 9.777, 13.305], [2.913, 5.34, 14.942], [0.03, 4.954, 17.716], [1.125, 7.642, 15.27], [2.314, 10.16, 12.753], [10.433, 6.81, 15.513], [3.778, 1.5, 16.209], [3.949, 2.684, 17.256], [8.122, 5.454, 14.446], [6.467, 2.18, 17.299], [8.501, 9.28, 18.911]]}, "structure_after_r2SCAN": {"cell_angstrom": [10.5, 10.5, 30.0], "elements": "O Si O O O O O O O O O O O Si Si Si O O Si Si O O O O Si Si O Si Si O Si O Si O O O O Si O Si Si O O O Si O O O O O Si O O O O O O O Si O Si O Si O O Si Si Si Si O O O Hf O O Hf Hf O O O O O O O O O O O O Hf O O O Hf O Hf O O O O O O Hf O Hf O O Hf Hf Hf O O Hf O O O Hf Hf O O O O Hf O Hf Hf O Hf O Hf O Hf O O Hf Hf O O O Hf O O O Hf O Dy O P O O O O O P O O O O O P P O P O O P O O Dy O", "tags": "01100111000100001100110111110001100100111000001010010110000111100011001111121122222111212221111211212221112211212222112211212122112221122211121211111111111111111111111111", "positions_angstrom": [[9.02, 7.674, 6.012], [8.931, 8.649, 11.988], [2.315, 4.578, 9.14], [6.569, 7.898, 8.622], [5.704, 0.952, 7.664], [2.981, 6.498, 10.946], [7.58, 5.793, 11.927], [2.486, 1.958, 9.42], [7.184, 9.766, 6.074], [5.627, 4.313, 5.446], [6.888, 3.154, 7.331], [1.086, 3.429, 11.187], [9.786, 10.264, 5.972], [10.114, 6.482, 6.35], [3.222, 9.884, 6.292], [6.782, 3.162, 5.702], [9.218, 7.428, 12.96], [1.846, 4.635, 15.732], [4.653, 4.762, 6.712], [9.652, 3.538, 5.986], [5.644, 5.847, 10.245], [2.658, 5.363, 13.515], [3.261, 10.345, 7.844], [5.593, 2.523, 9.724], [6.117, 5.25, 11.684], [2.041, 6.111, 9.644], [2.507, 10.071, 10.255], [8.72, 5.88, 13.08], [9.175, 4.836, 8.608], [6.327, 1.685, 5.212], [5.993, 0.391, 6.14], [6.871, 10.007, 10.009], [3.426, 10.483, 11.561], [0.166, 2.249, 5.845], [3.303, 5.57, 6.287], [9.952, 4.941, 12.578], [5.41, 5.811, 7.678], [2.508, 6.942, 6.704], [4.821, 9.623, 11.718], [5.442, 2.289, 11.325], [7.726, 8.842, 9.294], [2.224, 7.022, 8.297], [3.272, 8.268, 6.212], [9.987, 6.098, 7.942], [8.67, 9.215, 6.502], [1.891, 0.118, 5.671], [8.689, 8.204, 10.444], [4.352, 3.371, 7.548], [6.471, 1.192, 11.908], [10.084, 5.055, 5.54], [0.534, 0.724, 6.374], [9.464, 4.16, 10.029], [1.067, 7.062, 5.993], [3.974, 1.527, 11.596], [6.025, 3.656, 11.939], [8.748, 9.251, 8.124], [8.274, 3.358, 5.131], [9.363, 3.619, 7.57], [5.638, 2.512, 8.137], [3.503, 3.989, 11.31], [6.399, 10.13, 11.562], [4.948, 5.857, 12.631], [0.026, 4.651, 11.12], [4.597, 10.316, 5.572], [0.81, 0.624, 8.004], [6.348, 6.304, 8.877], [2.394, 3.353, 10.226], [3.494, 5.446, 12.081], [2.168, 0.381, 8.894], [7.698, 5.417, 8.872], [7.538, 9.376, 12.444], [0.614, 6.033, 10.434], [3.506, 8.138, 19.558], [5.261, 1.621, 19.227], [7.354, 1.241, 20.949], [1.763, 1.147, 24.479], [8.73, 10.246, 20.761], [5.209, 9.285, 19.194], [3.512, 7.546, 24.911], [3.512, 10.353, 24.852], [7.01, 10.354, 24.859], [7.013, 2.296, 24.91], [3.512, 5.103, 24.857], [1.717, 1.707, 18.756], [5.864, 6.612, 19.647], [2.037, 4.218, 19.046], [8.752, 5.15, 22.903], [0.325, 6.338, 20.013], [8.761, 7.871, 23.096], [8.761, 1.149, 24.482], [5.26, 10.398, 22.898], [6.906, 3.934, 21.226], [7.864, 1.526, 16.42], [1.47, 10.582, 17.48], [3.624, 9.224, 21.282], [1.762, 6.398, 24.484], [6.724, 4.58, 16.978], [6.97, 9.1, 21.165], [8.751, 10.398, 22.898], [3.295, 6.435, 20.658], [7.01, 5.105, 24.865], [5.261, 5.149, 22.902], [5.263, 1.148, 24.483], [1.932, 1.839, 16.007], [5.282, 5.099, 20.787], [3.353, 1.173, 20.865], [3.512, 2.294, 24.909], [0.013, 3.734, 23.384], [1.283, 3.548, 17.338], [1.466, 10.736, 20.814], [1.76, 5.145, 22.901], [4.908, 4.285, 18.97], [3.514, 8.983, 23.381], [1.763, 2.619, 23.092], [5.262, 7.87, 23.098], [1.759, 10.394, 22.896], [6.982, 8.23, 18.977], [8.732, 2.946, 20.655], [0.01, 10.353, 24.849], [0.013, 7.546, 24.909], [10.155, 1.276, 20.652], [1.934, 9.514, 19.142], [0.013, 8.982, 23.38], [0.061, 9.305, 21.259], [7.012, 3.739, 23.386], [5.357, 10.69, 20.735], [7.014, 7.547, 24.912], [3.513, 3.734, 23.383], [3.535, 3.885, 21.213], [3.517, 2.64, 19.498], [0.014, 2.294, 24.908], [8.761, 6.4, 24.487], [5.264, 2.621, 23.098], [8.399, 2.24, 18.667], [5.202, 5.886, 17.571], [5.263, 6.399, 24.488], [8.762, 2.622, 23.096], [0.011, 5.104, 24.855], [4.632, 1.875, 15.381], [1.723, 5.12, 20.827], [3.664, 7.072, 17.9], [1.762, 7.868, 23.094], [0.1, 3.812, 21.291], [7.012, 8.988, 23.384], [6.62, 7.295, 17.182], [8.37, 5.955, 16.484], [4.226, 5.459, 15.618], [9.048, 1.76, 17.327], [10.332, 9.576, 12.054], [9.949, 2.924, 16.844], [1.237, 8.956, 16.304], [1.083, 8.442, 13.85], [2.347, 7.035, 15.308], [9.733, 5.829, 19.068], [10.005, 0.569, 17.472], [8.862, 4.712, 19.613], [8.788, 6.97, 18.672], [3.482, 0.311, 17.002], [0.313, 0.362, 14.206], [0.824, 9.904, 13.245], [2.838, 5.561, 15.062], [-0.133, 5.309, 17.744], [0.991, 7.853, 15.317], [2.274, 10.226, 12.712], [10.284, 7.04, 15.536], [3.472, 1.682, 16.294], [3.625, 2.872, 17.337], [8.148, 5.484, 14.478], [6.156, 2.565, 17.376], [8.273, 9.663, 18.934]]}, "notes_on_the_results": {"known_limit": "Where our DFT code holds a lanthanide's 4f shell in the core, it uses pslibrary's PAW files with an added f projector. That projector was set by agreement with VASP, so a repeat in VASP isn't wholly independent. "}, "run_times": ["melt and quench of 2 cells with the learned potential PET-MAD, 64 runs (170 atoms): 3,767 to 6,128 s each on 4 vCPUs (AMD EPYC).", "r²SCAN relaxation in our DFT code, 128 runs (170 atoms): 126 to 942 s each on 16 vCPUs (AMD EPYC, Intel Xeon).", "HSE06 single point in our DFT code, 4 runs (170 atoms): 458 to 932 s each on 16 vCPUs (AMD EPYC, Intel Xeon)."]}